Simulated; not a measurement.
{"formula": "Cu4CdZnSn2S8", "space_group": "P-42m", "property": "barrier to an ion's migration", "of": {"ion": "Cu", "charge": 1, "mechanism": "interstitial", "path": "the easiest"}, "method": {"name": "HSE06 in a supercell, on paths from nudged elastic bands in the learned potential PET-MAD", "program": "The DFT code, with UPET 0.3.1 and ASE 3.30 for the paths", "known_error": "In our tests on 21 barriers of charged defects in insulators, nearly all of them vacancies, HSE06 missed the measured one by 0.16 eV on average and was too low in 17, where r²SCAN missed by 0.13 eV."}, "notes": ["The barrier is the least energy, above the lowest form of one isolated interstitial, at which the hops that were found join into an endless path. The energy to make the interstitial, its binding to other defects, and zero-point motion are left out.", "The supercell has 64 atoms and repeats every 11.0 Å, with the crystal's lattice held. The interstitial is made by adding Cu⁺, against a uniform background charge, so no polaron goes with it. The lattice is r²SCAN's, and HSE06's own could give another barrier. The potential has no notion of charge, so its own energies may be those of another charge.", "The potential's own figures, the hops' lengths and the size corrections come from structures that the learned potential PET-MAD relaxed and DFT didn't. The potential was trained on r²SCAN, and has no notion of charge.", "Each energy has its own size correction, for the strain between the defect and its periodic copies, which the potential finds in a cell of 320 atoms.", "HSE06 samples the supercell's whole zone with a mesh of 9 k-points.", "The search follows a limited number of forms and hops, and can miss a lower path.", "Fixed settings of the search for hops, unless a run says otherwise: BFGS relaxes the defect's forms to 0.015 eV/Å or for 150 steps, whichever comes first. Each hop is first relaxed halfway along, in up to 5 of the roomiest ways past the atoms in between. Only hops that may bear on a barrier, and a few more, get a band, by one of those ways. Another way gets one only if its middle lies below that band's top, so a lower way can be missed. A band starts with 5 to 9 images between its ends, and has springs of 1 eV/Å² and the improved tangent. FIRE moves it to 0.3 eV/Å or for 25 steps, and then, with its top image climbing and looser limits for the others, to 0.04 eV/Å or for 80 steps. A band that passes a resting place is split there. A top image that hasn't settled is then moved on its own, by BFGS. A hop is given up if its ends relax to other places, if over 0.12 eV/Å is left on its top image, or if an atom jumps over 2.2 Å between images. In a larger cell BFGS relaxes each form and saddle to 0.01 eV/Å or for 110 steps, with a saddle kept from moving along its unstable mode, or along its band if none is found. It counts as lost there if its fastest atom's distance to one of its 4 nearest neighbours changes by over 0.3 Å. Any band still running 120 minutes into the search is stopped, and so is any relaxation at 180 minutes.", "Fixed settings of the denser bands in PET-MAD: up to 12 hops that still have no saddle, and may decide the easiest path or the barrier that was asked for, get such bands from two starts, and keep the lower. Those have 7 to 35 images between their ends, whatever number the run has set, and springs of 5 eV/Å². FIRE moves them whole for up to 250 steps, and only then do their top images climb, by BFGS. They are given up 220 minutes into the search, and in this potential the search's other two limits on time are 180 minutes longer than usual.", "Fixed settings of DFT's correction of a hop: it takes up to 10 quasi-Newton steps, which start from the potential's force constants and move no atom over 0.2 Å. They end once the next is predicted to change the energy by under 0.02 eV, or 0.06 after the last that is allowed, and that change is added. A saddle whose first forces reach 0.15 eV/Å (rms) is also tested by a step off it, if any step is left. HSE06 takes its own such steps after the semilocal functional's, from that one's geometry and force constants wherever it has settled the cell.", "The values leave out spin–orbit coupling.", "The remaining notes are on the crystal's structure and ground state.", "r²SCAN puts Cu's and Ag's filled d levels too high, so such a compound's gap is typically 0.6 to 1.1 eV too narrow, and can close."], "caution": "Some of these results are doubtful; see the notes after them.", "values": {"barrier_eV": 0.21, "path_crosses_the_crystal": "along c", "hops_calculated_in_DFT": [{"between": "form A and form B", "atoms_move_by_Å": [2.78, 2.66], "saddle_above_the_lowest_form_eV": 0.21}], "energy_above_the_lowest_form_eV": {"form A": 0.0, "form B": 0.05}, "neighbours_of_the_ion_that_moves_farthest": {"at_the_limiting_saddle": "2 S at 2.20 Å, 1 more S at 2.93 Å and 2 Cd at 2.95 Å", "nearest_other_atom_there": "Cu at 2.48 Å", "nearest_S_there_had_they_not_moved": "2.06 to 2.13 Å", "nearest_S_when_it_is_on_its_lattice_site": "4 at 2.30 Å"}, "size_correction_in_the_barrier_eV": 0.0, "by_the_learned_potential_alone": {"barrier_eV": 0.22, "energies_along_the_limiting_hop_without_size_correction_eV": [0.0, 0.13, 0.21, 0.19, 0.12, 0.17, 0.21, 0.16, 0.06], "limiting_hop_bows_by_Å": 0.6}}, "structure": {"cell": {"a": 5.488, "c": 10.894}, "sites": [["Cu", "4m", 0, 0.5, 0.256], ["Cd", "1a", 0, 0, 0], ["Zn", "1b", 0.5, 0.5, 0.5], ["Sn", "1c", 0, 0, 0.5], ["Sn", "1d", 0.5, 0.5, 0], ["S", "4n", 0.2569, 0.2569, 0.142], ["S", "4n", 0.2558, 0.2558, 0.6303]], "relaxed_in": "r²SCAN", "starting_structure": "a calculated one from the Materials Project"}, "ground_state": {"method": "r²SCAN", "program": "dft", "energy_above_hull_meV_per_atom": 10, "magnetic_order": "none"}, "notes_on_the_results": {"notes": ["As the potential relaxes it, without DFT, the interstitial can rest in several forms. Form A is at (0.00, 0.50, 0.50), with 4 S at 2.43 Å, 2 Zn at 2.82 Å, 2 Sn at 2.90 Å and 2 Cu at 2.63 Å. Form B, which is 0.06 eV higher, is at (0.00, 0.50, 0.00), with 4 S at 2.47 Å, 2 Cd at 2.88 Å, 2 Sn at 2.91 Å and 2 Cu at 2.70 Å. Form C, which is 0.16 eV higher, is at (0.50, 0.50, 0.25), with 4 S at 2.33 Å, 1 Zn at 2.84 Å, 1 Sn at 2.96 Å and 4 Cu at 2.71 Å. Form D, which is 0.22 eV higher, is at (0.00, 0.00, 0.25), with 4 S at 2.38 Å, 1 Sn at 2.89 Å, 1 Cd at 2.94 Å and 4 Cu at 2.71 Å.", "The path passes a resting place that DFT didn't calculate, and that the potential, on a structure that it alone relaxed, puts within 0.12 eV of the lowest form. If DFT had it lower than that form, the barrier would be higher by the difference.", "In the potential, and before any correction for the cell's size, the limiting hop has a resting place on the way, 0.09 eV below the saddle.", "For comparison, r²SCAN by the DFT code puts the limiting saddle 0.16 eV above the same form of the interstitial, with the same correction for the cell's size, where HSE06 has 0.21. r²SCAN's forces were already small for the interstitial and the saddle, which it left as the potential had relaxed them.", "On the interstitial as the potential had relaxed it, HSE06 found forces of 0.29 eV/Å (rms), and took 1 step, which moved atoms by up to 0.05 Å. On the saddle as the potential had relaxed it, HSE06 found forces of 0.29 eV/Å (rms), and took 1 step, which moved atoms by up to 0.10 Å.", "Of 37 candidate hops, the potential has a finished band for 15. The search dropped 14 of the 37 beforehand, for lying over about 5 eV halfway or for sliding to another resting place. With no correction for the cell's size, it has the limiting hop's top at 0.21 eV. The lowest hops that this calculation left to the potential are one from form B to form C, in which 2 atoms move together, by 2.78 and 2.74 Å, with its top at 0.28 eV; one from form A to form A, of 3.87 Å along ⟨110⟩, at 0.29 eV by a path that bows 2.3 Å; one from form A to form B, in which 2 atoms move, but not in step, by 4.71 and 2.78 Å, at 0.29 eV. Those with no finished band include one from form B to form D, of 3.88 Å along ⟨201⟩, whose roughly relaxed middle lies at 0.24 eV.", "HSE06's barrier was sought only for the easiest path. In the semilocal functional, the easiest path takes 0.16 eV, and joining hops into one network in all three directions takes 0.20 eV without a size correction, by a calculation that rests partly on structures which only the potential relaxed.", "In the supercell the potential has 0.21 eV for the saddle that limits its own easiest path, and on the same structures, with no atom moved, a second potential, PET-OMat, has 0.15 eV."]}, "run_times": {"this_property": ["HSE06 single point (16 atoms, 18 k-points): 26 s on 16 vCPUs (Intel Xeon).", "HSE06 single point, 7 runs (65 atoms, 9 k-points, charged cell): 3.1 to 7.2 min each on 32 vCPUs (Intel Xeon), summing to 33 min.", "r²SCAN single point (16 atoms, 18 k-points): 9 s on 4 vCPUs (Intel Xeon).", "r²SCAN single point, 3 runs (65 atoms, 9 k-points, charged cell): 21 to 39 s each on 16 vCPUs (Intel Xeon), summing to 91 s.", "The learned potential PET-MAD, relaxations and nudged elastic bands for an interstitial's hops, then single points of the smaller cell in PET-OMat (65 atoms, at least 15 paths, minima and saddles relaxed again with 321 atoms): 54 min on 16 vCPUs (Intel Xeon).", "The learned potential PET-MAD, finite-difference Hessian to precondition DFT's steps, 3 runs (65 atoms): 68 to 70 s each on 4 vCPUs (AMD EPYC), summing to 3.5 min.", "Together these used 33 vCPU-hours."]}}